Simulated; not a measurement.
{"formula": "Mn3OF5", "space_group": "P-1", "property": "plasma frequency and Fermi velocity", "method": {"name": "r²SCAN+U (U = 1.7 eV on Mn)", "program": "The DFT code and BoltzTraP2 26.3.1", "known_error": "In our tests on 28 metals, its plasma frequencies missed the measured ones by 13% in the median and were mostly too high, most of all in the magnets Fe and FeSn, at 1.7 and 2.6 times the measured."}, "notes": ["BoltzTraP2 interpolated the bands from 1348 irreducible k-points. The sums over the Fermi surface are at 300 K, without spin–orbit coupling. The plasma frequency is Drude's, unscreened. All electrons are taken to have one mean free path λ, which isn't calculated. Correlations that make electrons heavier are left out.", "These figures depend on the U, and this method can leave a real Mott insulator metallic.", "These are the figures of the magnetic order that is given, and can change much with that order.", "The remaining notes are on the crystal's structure and ground state.", "r²SCAN+U can choose the wrong magnetic order, or give one to a crystal that really has none."], "caution": "Some of these results are doubtful; see the notes after them.", "structure": {"cell": {"a": 5.747, "b": 5.795, "c": 7.594, "alpha": 72.64, "beta": 72.52, "gamma": 70.72}, "sites": [["Mn", "1a", 0, 0, 0], ["Mn", "1b", 0, 0, 0.5], ["Mn", "2i", 0.3242, 0.3201, 0.1747], ["Mn", "2i", 0.3721, 0.3014, 0.6598], ["O", "2i", 0.3267, 0.9855, 0.3428], ["F", "2i", 0.0616, 0.6168, 0.6627], ["F", "2i", 0.1076, 0.0905, 0.6972], ["F", "2i", 0.2459, 0.2236, 0.9588], ["F", "2i", 0.2995, 0.6807, 0.0053], ["F", "2i", 0.4289, 0.438, 0.3651]], "relaxed_in": "r²SCAN+U (U = 1.7 eV on Mn)", "starting_structure": "a calculated one from the Alexandria database"}, "values": {"plasma_frequency_eV": 1.01, "rms_fermi_velocity_1e5_m_per_s": 1.77, "resistivity_times_mean_free_path_1e-16_ohm_m2": 89.7, "lowest_plasma_frequency_eV": 0.66, "highest_plasma_frequency_eV": 1.32, "resistivity_times_mean_free_path_along_best_axis_1e-16_ohm_m2": 56.4, "resistivity_times_mean_free_path_along_worst_axis_1e-16_ohm_m2": 185, "spin_polarisation_of_current_percent": 100}, "ground_state": {"method": "r²SCAN+U", "program": "dft", "energy_above_hull_meV_per_atom": 39, "magnetic_order": "ferromagnetic", "kind_of_order_is_decided_in_this_method": false}, "notes_on_the_results": {"notes": ["The plasma frequency is 1.32 eV at 18° from the normal to the ac plane, 0.92 at 20° from a and 0.66 at 14° from c, with a root mean square of 1.01.", "The resistivity times λ is 56.4 × 10⁻¹⁶ Ω m² at 17° from the normal to the ac plane, 97.0 at 15° from a and 185 at 15° from the normal to the ab plane, with a harmonic mean of 89.7.", "The mean plasma frequency is 1.01 eV for the majority spin and 0.00 eV for the minority spin, which add in squares. In these sums the two spins have 0.15 and 0.00 states per eV and atom. With one relaxation time, the current's spin polarisation is 100%, in favour of the majority spin.", "In this method it has few carriers, whose number rests on a slight overlap of the bands, so these figures are only rough.", "The remaining notes are on the crystal's structure and ground state.", "Another structure of this formula, one from the Materials Project in space group C2/m, lies 17 meV per atom below the crystal.", "The magnetic order is undecided, since the lowest states are too close to rank with confidence.", "The crystal comes out as a metal with its U, which suits insulators: a U favours moments, and an order of charges or orbitals that would open a gap can be missed."]}, "run_times": {"this_property": ["r²SCAN+U single point with band energies, 7 runs (18 atoms, 432 k-points, spin-polarised): from 75 s (bands at 320 k-points) to 2.7 min (bands at 170 k-points) on 16 vCPUs (Intel Xeon), summing to 12 min.", "BoltzTraP2, band interpolation and Boltzmann transport, 3 runs (18 atoms, 3 bands): from 2 s (170 irreducible k-points) to 9 s (1,348 irreducible k-points) on 4 vCPUs (AMD EPYC), summing to 14 s.", "Together these used 3.2 vCPU-hours."]}}